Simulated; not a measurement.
{"formula": "Zn3Ga4", "space_group": "R-3", "property": "orbital make-up of the electronic states", "method": {"name": "r²SCAN, with Löwdin's projections of the states", "program": "our DFT code", "known_error": "In our tests on 61 crystals, our DFT code and VASP agreed within 0.05 eV on a centre and 1 point on a share nine times in ten, but another choice of orbitals often changes a share by 10 to 60% of itself, and typically moves a centre by 0.1 eV, or by 0.3 for an early metal's d and 0.7 for a metal's p."}, "notes": ["Our DFT code projects the states on free atoms' orbitals, made orthogonal by Löwdin's method, and our own script averages over energy, so counts and shares are approximate.", "A shell's centre is the mean energy of the middle 80% of its filled states, over all its element's atoms, and its marks are the means around their 10% and 90% points. Its count includes its share of the bonds, so a formally empty shell has one too.", "In our tests against measurement (in arXiv:1505.05245 and arXiv:2007.11150), r²SCAN put the d states of Zn and Cd 1.6 to 3.2 eV too high.", "Energies are from the Fermi level, and states are counted down to −17 eV. A shell may have gaps between its marks, so its centre is a mean and needn't be a level. Weight in a distant band can pull a mark far out, and the centre too.", "Densities of states are of both spins, and are converged to about 5%, except beside narrow peaks and in dips. Those at the Fermi level are averaged over about 0.1 eV, so beside a steep edge they take in its tail.", "The rest of the states lies in shells that aren't named, such as most elements' outer s, or in no orbital, as between the atoms. Most metals' empty p shells aren't projected on, so their neighbours' counts and shares take in part of that weight."], "caution": "The crystal's structure or ground state is in some doubt; see the notes after the results.", "structure": {"cell": {"a": 11.808, "c": 5.832}, "sites": [["Zn", "18f", 0.0403, 0.2396, 0.313], ["Ga", "3a", 0, 0, 0], ["Ga", "3b", 0, 0, 0.5], ["Ga", "18f", 0.0395, 0.2327, 0.8077]], "relaxed_in": "r²SCAN", "starting_structure": "a calculated one from the Alexandria database"}, "values": {"filled_shells": {"Zn 3d": {"electrons_per_atom": 10.0, "centre_eV": -7.8, "lower_mark_eV": -8.2, "upper_mark_eV": -7.4}, "Ga 4s": {"electrons_per_atom": 1.4, "centre_eV": -5.76, "lower_mark_eV": -10.1, "upper_mark_eV": -1.2}, "Ga 4p": {"electrons_per_atom": 2.4, "centre_eV": -4.22, "lower_mark_eV": -9.0, "upper_mark_eV": -0.7}}, "states_at_the_fermi_level_per_eV_per_atom": 0.35, "mean_states_per_eV_per_atom_in_ranges_from_the_fermi_level": {"−1.5 to 0 eV": 0.32, "−0.3 to 0 eV": 0.35, "0 to 0.3 eV": 0.36, "0 to 1.5 eV": 0.35}, "shares_at_the_fermi_level_percent": {"Ga 4p": 56, "Ga 4s": 19, "Zn 3d": 2, "the rest": 23}, "states_at_the_fermi_level_per_eV_per_atom_of_its_element": {"Zn 3d": 0.012, "Ga 4s": 0.12, "Ga 4p": 0.35}}, "ground_state": {"method": "r²SCAN", "program": "our DFT code", "energy_above_hull_meV_per_atom": 151, "magnetic_order": "none"}, "notes_on_the_results": {"notes": ["Within 1.5 eV of the Fermi level the density of states, per eV and atom and averaged over about 0.1 eV, is highest (0.37) at +0.35 eV. Within 1.5 eV of the Fermi level it is lowest (0.30) at −1.35 eV.", "The remaining notes are on the crystal's structure and ground state.", "Started from a learned potential's guess instead, DFT relaxes the crystal into another form, with space group R-3 and 17.11 Å³ per atom, which is 42 meV per atom lower, and which the energy above the hull doesn't count."]}, "run_times": {"this_property": ["Our DFT code, r²SCAN single point with density of states (14 atoms, 7×7×7 k-mesh, 13×13×13 k-mesh for the density of states): 70 s on 16 vCPUs (Intel Xeon)."]}}